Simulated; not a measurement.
{"formula": "BaYPdSe3", "space_group": "P2_1/m", "property": "relaxed structure and formation energy", "method": {"name": "r²SCAN+rVV10", "program": "dft"}, "notes": ["The hull is built from a list of measured and predicted phases of these elements, in the same method. Most of those were relaxed by a learned potential and then loosely by DFT, which in a few left the potential's cell as it was.", "In our tests the cohesive energies of 22 transition metals missed by 0.4 eV per atom on average, and a compound carries its elements' errors in proportion.", "The states at the Fermi level are averaged over about 0.1 eV.", "A label such as Se1 counts that element's sites, in the structure's order.", "Our list of phases has no other structure of this formula, so none was compared."], "values": {"formation_energy_eV_per_atom": -1.77, "energy_above_hull_meV_per_atom": 54, "cohesive_energy_eV_per_atom": 4.96, "band_gap_eV": 0.0, "states_at_fermi_level_per_eV_per_atom": 0.23, "unenhanced_sommerfeld_coefficient_mJ_per_K2_per_mol_of_atoms": 0.55, "density_g_per_cm3": 5.79, "volume_Å3_per_atom": 27.24, "magnetic_order": "none", "dimensions_of_bonding": 3, "is_polar": false, "nearest_neighbours_Å": {"Pd–Se": 2.47, "Y–Se": 2.85, "Ba–Se": 3.27}, "neighbours": {"Ba": "7 Se at 3.27 to 3.36 Å", "Y": "6 Se at 2.85 to 2.90 Å [YSe₆ octahedron, angles 86 to 95°]", "Pd": "4 Se (2 at 2.47, 1 at 2.63 and 1 at 2.80 Å) and 2 Pd at 2.75 Å [PdSe₄ tetrahedron, uneven bonds, angles 96 to 117°]", "Se1": "1 Pd at 2.80 Å, 2 Y at 2.85 Å and 3 Ba (2 at 3.29 and 1 at 3.32 Å)", "Se2": "3 Y (1 at 2.89 and 2 at 2.90 Å) and 2 Ba at 3.27 Å", "Se3": "3 Pd (2 at 2.47 and 1 at 2.63 Å), 1 Y at 2.86 Å and 2 Ba at 3.36 Å"}, "shortest_distances_of_other_pairs_Å": {"Ba–Pd": 3.43, "Y–Pd": 3.47}, "lowest_mixture_of_other_formulas": [{"formula": "BaY2Se4", "space_group": "Pnma", "share_of_atoms": 0.583, "formation_energy_eV_per_atom": -2.323, "structure_is_from": "the Materials Project"}, {"formula": "Pd7Se4", "space_group": "P2_12_12", "share_of_atoms": 0.204, "formation_energy_eV_per_atom": -0.303, "structure_is_from": "the Materials Project"}, {"formula": "BaSe", "space_group": "Fm-3m", "share_of_atoms": 0.167, "formation_energy_eV_per_atom": -2.395, "structure_is_from": "the Materials Project"}, {"formula": "Pd4Se", "space_group": "P-42_1c", "share_of_atoms": 0.046, "formation_energy_eV_per_atom": -0.178, "structure_is_from": "the Materials Project"}], "energy_above_that_mixture_meV_per_atom": 54}, "structure": {"cell": {"a": 8.615, "b": 4.211, "c": 9.364, "beta": 105.82}, "sites": [["Ba", "2e", 0.1952, 0.25, 0.2398], ["Y", "2e", 0.6812, 0.25, 0.157], ["Pd", "2e", 0.0934, 0.25, 0.5698], ["Se", "2e", 0.1066, 0.25, 0.8718], ["Se", "2e", 0.5486, 0.25, 0.8378], ["Se", "2e", 0.7761, 0.25, 0.4742]], "relaxed_in": "r²SCAN+rVV10", "before_relaxation": {"source": "a calculated one from the Alexandria database", "space_group": "P2_1/m", "cell": {"a": 8.719, "b": 4.253, "c": 9.472, "beta": 105.68}, "sites": [["Ba", "2e", 0.1934, 0.25, 0.2396], ["Y", "2e", 0.6805, 0.25, 0.1576], ["Pd", "2e", 0.0932, 0.25, 0.5766], ["Se", "2e", 0.1084, 0.25, 0.8725], ["Se", "2e", 0.5493, 0.25, 0.8391], ["Se", "2e", 0.7791, 0.25, 0.4741]]}}, "notes_on_the_results": {"notes": ["DFT reaches this structure both by itself and after a learned potential has taken the relaxation's first steps. No distortion of lower symmetry was looked for, except any that an order of spins or orbitals brings, so the crystal may be unstable against one.", "Through its 7 Se, Ba shares faces with 2 Ba, edges with 2 Ba, 4 Y and 3 Pd, and corners with 6 Y and 3 Pd. Through its 6 Se, Y shares edges with 4 Ba, 4 Y and 2 Pd, and corners with 6 Ba and 1 Pd. Through its 4 Se, Pd shares edges with 3 Ba, 2 Y and 2 Pd, and corners with 3 Ba, 1 Y and 2 Pd (Pd–Se–Pd 117°).", "The formation energy is relative to bcc Ba, hcp Y (ferromagnetic in r²SCAN+rVV10, unlike the real metal; the moments lower that metal by about 40 meV per Y atom), fcc Pd (ferromagnetic in r²SCAN+rVV10, unlike the real metal; the moments lower that metal by about 10 meV per Pd atom) and trigonal Se.", "No lower state came from starting with parallel or opposed spins.", "Its electrons could fill whole bands, but these overlap the next by at least 0.99 eV."], "on_the_method": {"known_error": "On compounds with a large volume per atom in our tests, it missed measured formation enthalpies by 0.06 eV per atom and volumes by 1.7% on average. Its competing phases and elements may have used any of our builds. Put on one zero, their energies agreed within 0.13 meV per atom in nine of ten, but about one magnetic run in fifty ended in another state."}}, "run_times": {"relaxation_and_ground_state": ["The learned potential PET-MAD, first guess at the structure, which DFT may not use (12 atoms): 12 s on 4 vCPUs (Intel Xeon).", "r²SCAN+rVV10 single point, 2 runs (12 atoms, 30 k-points, spin-polarised): 36 to 40 s each on 4 vCPUs (Intel Xeon).", "r²SCAN+rVV10 single point, 13 runs: from 9 s (12 atoms, 100 k-points, light settings) to 61 s (24 atoms, 60 k-points, spin-polarised, light settings) on 16 vCPUs (Intel Xeon), summing to 5.0 min.", "r²SCAN+rVV10 relaxation, 2 runs (12 atoms): 14 s (48 k-points, 5 steps) and 18 s (120 k-points, 7 steps) on 16 vCPUs.", "r²SCAN+rVV10 single point with band energies (12 atoms, 144 k-points, bands at 222 k-points): 31 s on 16 vCPUs (Intel Xeon).", "Together these used 1.7 vCPU-hours."]}}